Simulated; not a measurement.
{"formula": "MnGeF4", "space_group": "Pmn2_1", "property": "piezoelectric response", "method": {"name": "r²SCAN+U (U = 1.7 eV on Mn), from the Berry phases and stresses of strained cells, the Born charges and the vibrations at Γ, at 0 K", "program": "dft", "known_error": "In our tests of r²SCAN on three crystals like wurtzite, d₃₃ was 2 to 20% from the measured one, and a soft crystal's coefficients, or those whose electrons' and atoms' parts largely cancel, can be much further off; none of those tests was on a magnet."}, "notes": ["The remaining notes are on the crystal's structure and ground state.", "In our tests on five chlorides and bromides, the gap in r²SCAN with a U was up to 1.5 eV too narrow. We have tested no fluoride, whose gap may be several eV too narrow.", "r²SCAN+U can choose the wrong magnetic order, or give one to a crystal that really has none."], "caution": "The crystal's structure or ground state is in some doubt; see the notes after the results.", "values": {"largest_longitudinal_e_C_per_m2": null, "largest_longitudinal_d_pC_per_N": null, "largest_shear_d_pC_per_N": null, "size_of_hydrostatic_d_pC_per_N": null, "largest_longitudinal_g_mV_m_per_N": null, "largest_thickness_coupling_k2_percent": null, "largest_shear_thickness_coupling_k2_percent": null, "largest_clamped_film_e31f_C_per_m2": null, "largest_harvesting_figure_GPa": null, "e_C_per_m2": null, "d_pC_per_N": null}, "structure": {"cell": {"a": 6.591, "b": 3.902, "c": 6.924}, "sites": [["Mn", "2a", 0, 0.0186, 0], ["Ge", "2a", 0, 0.5593, 0.4868], ["F", "2a", 0, 0.5205, 0.1002], ["F", "2a", 0, 0.7882, 0.7256], ["F", "4b", 0.2031, 0.8641, 0.3994]], "relaxed_in": "r²SCAN+U (U = 1.7 eV on Mn)", "starting_structure": "a calculated one from the Alexandria database"}, "ground_state": {"method": "r²SCAN+U", "program": "dft", "energy_above_hull_meV_per_atom": 107, "magnetic_order": "antiferromagnetic"}, "notes_on_the_results": {"notes": ["No reliable coefficients were found. A vibration at Γ is imaginary, at 33i cm⁻¹, so in r²SCAN+U the crystal would distort, unless zero-point motion or heat holds it. The response to a strain is given only at a minimum. That vibration's kinetic energy is 88% F. Moving the atoms along the vibration at 33i cm⁻¹ would lower the space group to Pc.", "The remaining notes are on the crystal's structure and ground state.", "The crystal's relaxation moved far from the starting structure."]}, "run_times": {"this_property": ["r²SCAN+U finite-difference Γ-point phonons with their ground state (24 atoms, 3×3×3 k-mesh, spin-polarised): 4.5 min on 16 vCPUs (AMD EPYC).", "r²SCAN+U single point with Berry-phase polarisation (24 atoms, 3×3×3 k-mesh, spin-polarised): 26 s on 4 vCPUs (Intel Xeon).", "r²SCAN+U single point with Berry-phase polarisation, 36 runs (24 atoms, 3×3×3 k-mesh, spin-polarised): 8 to 30 s each on 16 vCPUs, summing to 10 min.", "HSE06 single point (24 atoms, 2×2×2 k-mesh, spin-polarised): 14 s on 16 vCPUs (AMD EPYC).", "HSE06 DFPT permittivity and Born charges with their ground state (24 atoms, 2×2×2 k-mesh, further k-points of its own for the field's response, spin-polarised): 2.7 min on 32 vCPUs (AMD EPYC).", "Together these used 5.4 vCPU-hours."]}}